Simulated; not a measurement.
{"formula": "Y2B4C", "space_group": "Immm", "property": "Bader charges", "method": {"name": "r²SCAN, with Bader's analysis of the density", "program": "our DFT code", "known_error": "In our tests on over 100 crystals, our DFT code's and VASP's mean charges of an element differed by 0.01 e in the median, and by about 0.3 e at most, in perchlorates, where our DFT code's match a calculation with all the electrons."}, "notes": ["Sites are numbered by element in the order of the structure's list, and are given only where an element's atoms differ by 0.05 e or more.", "A Bader charge is not an oxidation state: in a salt it's usually smaller, and in an alloy it also counts how the atoms share the space.", "Our own script averages the atoms' charges, and gives any maximum of the density on a bond between two like atoms of a non-metal or metalloid to those atoms.", "Electrons between the atoms, as in an electride, count as an atom's unless the density has a maximum there."], "values": {"mean_charges_e": {"Y": 1.73, "B": -0.22, "C": -2.57}, "charges_of_unlike_sites_e": {"B1": -0.7, "B2": 0.25}, "mean_basin_volumes_Å3": {"Y": 13.5, "B": 10.2, "C": 13.7}}, "structure": {"cell": {"a": 3.282, "b": 6.583, "c": 7.549}, "sites": [["Y", "4i", 0, 0, 0.2336], ["B", "4g", 0, 0.3661, 0], ["B", "4h", 0, 0.2735, 0.5], ["C", "2b", 0, 0.5, 0.5]], "relaxed_in": "r²SCAN", "starting_structure": "a calculated one, made by putting other elements into a structure from the Materials Project or the Crystallography Open Database and relaxing it with the learned potential PET-OMat"}, "ground_state": {"method": "r²SCAN", "program": "our DFT code", "energy_above_hull_meV_per_atom": 0, "magnetic_order": "none"}, "run_times": {"this_property": ["Our DFT code, r²SCAN single point with Bader charges (7 atoms, 1,152 k-points): 13 s on 4 vCPUs (AMD EPYC)."]}}